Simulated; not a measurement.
{"formula": "Sr3MgP", "space_group": "Pm-3m", "property": "electric field gradients and quadrupole couplings", "method": {"name": "r²SCAN+rVV10", "program": "dft", "known_error": "In our tests on 74 crystals, none a known magnet or with a U, 83 quadrupole couplings lay typically 10% from the measured ones, but small ones can be far off, and in four salts with nearly degenerate d orbitals Fe's Mössbauer splittings were mostly 1.6 to 3 times too large."}, "notes": ["The gradients are for atoms at rest. Vzz is the tensor's principal value of largest size. A coupling is the size of eQVzz/h, for the isotope's tabulated quadrupole moment Q (Stone, IAEA, INDC(NDS)-0833, 2021).", "The gradients are those of the magnetic state, whose order, uneven filling of the orbitals or slight distortion can give a site a gradient or an asymmetry that the structure's symmetry forbids. Where it makes a site's atoms differ, the largest is given. An NQR line leaves out the hyperfine field of that order, which would split it.", "The remaining notes are on the crystal's structure and ground state.", "r²SCAN+rVV10 can choose the wrong magnetic order, or give one to a crystal that really has none."], "caution": "The crystal's structure or ground state is in some doubt; see the notes after the results.", "values": {"sites": {"Sr": {"Vzz_1e21_V_per_m2": -15.5, "asymmetry": 0.0, "Vzz_axis": "along ⟨100⟩ (towards a neighbouring P)", "isotope": "87Sr", "quadrupole_coupling_size_MHz": 114, "highest_NQR_line_MHz": 19.0}, "Mg": {"Vzz_1e21_V_per_m2": 0.0}, "P": {"Vzz_1e21_V_per_m2": 0.0}}}, "structure": {"cell": {"a": 5.899}, "sites": [["Sr", "3c", 0, 0.5, 0.5], ["Mg", "1a", 0, 0, 0], ["P", "1b", 0.5, 0.5, 0.5]], "relaxed_in": "r²SCAN+rVV10", "starting_structure": "a calculated one from the Alexandria database"}, "ground_state": {"method": "r²SCAN+rVV10", "program": "dft", "energy_above_hull_meV_per_atom": 105, "magnetic_order": "antiferromagnetic"}, "notes_on_the_results": {"notes": ["Among the atoms of Sr, Vzz lies along 3 different directions.", "The remaining notes are on the crystal's structure and ground state.", "In r²SCAN+rVV10, a gap as narrow as this crystal's is often half the real one, or less."]}, "run_times": {"this_property": ["r²SCAN+rVV10 single point with electric field gradients (10 atoms, 5×5×5 k-mesh, spin-polarised): 38 s on 4 vCPUs (AMD EPYC)."]}}